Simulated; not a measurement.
{"formula": "Ba3P14", "space_group": "P2_1/c", "property": "elastic stiffness", "method": {"name": "r²SCAN, from the stresses under strains of about 1% with the atoms relaxed, at 0 K", "program": "dft", "known_error": "In our tests of r²SCAN on semiconductors and insulators without moments, the bulk modulus was typically 6% from the measured one (167 crystals), and the shear modulus 4%, mostly too high (57)."}, "notes": ["The constants are the independent ones, in Voigt's notation, with x along a and y in the plane of a and b.", "The first three moduli are a polycrystal's, as Hill's means of Reuss's and Voigt's bounds, and they give the sound speeds and the Debye temperature. The hydrostatic bulk modulus is a single crystal's, in the limit of zero pressure. The minimum conductivity is Cahill's estimate of what vibrations alone would carry in the same solid fully disordered, at high temperature, and isn't the crystal's.", "An elastically stable crystal can still have unstable vibrations.", "The remaining notes are on the crystal's structure and ground state.", "The gap in r²SCAN is typically 20 to 30% too narrow, by our tests."], "values": {"bulk_modulus_GPa": 23.1, "shear_modulus_GPa": 13.2, "young_modulus_GPa": 33.3, "poisson_ratio": 0.26, "elastically_stable": true, "elastic_constants_GPa": {"C11": 47.6, "C12": 18.8, "C13": 16.1, "C22": 41.9, "C23": 12.8, "C33": 29.6, "C44": 14.6, "C55": 11.7, "C66": 19.3, "C15": 1.2, "C25": 4.4, "C35": -2.0, "C46": 2.6}, "density_g_per_cm3": 3.18, "hydrostatic_bulk_modulus_GPa": 22.3, "bulk_modulus_bounds_GPa": [22.3, 23.8], "shear_modulus_bounds_GPa": [12.6, 13.9], "universal_anisotropy_index": 0.59, "bulk_over_shear_modulus": 1.74, "young_moduli_along_x_y_z_GPa": [35.0, 30.9, 22.1], "linear_compressibilities_along_x_y_z_per_TPa": [7.78, 13.3, 23.7], "longitudinal_sound_speed_km_per_s": 3.57, "transverse_sound_speed_km_per_s": 2.04, "mean_sound_speed_km_per_s": 2.26, "debye_temperature_K": 228, "minimum_lattice_thermal_conductivity_W_per_m_K": 0.49}, "structure": {"cell": {"a": 6.563, "b": 13.136, "c": 12.097, "beta": 122.28}, "sites": [["Ba", "2a", 0, 0, 0], ["Ba", "4e", 0.1783, 0.1518, 0.3841], ["P", "4e", 0.0534, 0.1512, 0.6494], ["P", "4e", 0.263, 0.2247, 0.1431], ["P", "4e", 0.2807, 0.011, 0.686], ["P", "4e", 0.296, 0.0864, 0.8557], ["P", "4e", 0.3732, 0.7141, 0.7258], ["P", "4e", 0.3884, 0.6815, 0.5525], ["P", "4e", 0.4083, 0.5632, 0.8142]], "relaxed_in": "r²SCAN", "starting_structure": "a measured one from the Crystallography Open Database"}, "ground_state": {"method": "r²SCAN", "program": "dft", "energy_above_hull_meV_per_atom": 0, "magnetic_order": "none"}, "run_times": {"this_property": ["r²SCAN relaxation in a fixed cell for the elastic constants, 9 runs (34 atoms, 24 k-points): from 23 s (4 steps) to 53 s (6 steps) on 16 vCPUs (AMD EPYC), summing to 5.3 min."]}}